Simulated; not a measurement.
{"formula": "SrRhIrP2", "space_group": "I-4m2", "property": "relaxed structure and formation energy", "method": {"name": "r²SCAN", "program": "dft", "known_error": "On compounds other than oxides and halides in our tests, it missed measured formation enthalpies by 0.06 eV per atom and volumes by 1.6% on average. Its competing phases and elements may have used any of our builds. Put on one zero, their energies agreed within 0.13 meV per atom in nine of ten, but about one magnetic run in fifty ended in another state."}, "notes": ["A learned potential took the relaxation's first steps, and DFT finished it. No distortion of lower symmetry was looked for, except any that an order of spins or orbitals brings, so the crystal may be unstable against one.", "The values with spin–orbit coupling rest on a further run, with no atom moved. All the others leave it out.", "The hull is built from a list of measured and predicted phases of these elements, in the same method. Most of those were relaxed by a learned potential and then loosely by DFT, which in a few left the potential's cell as it was.", "In our tests the cohesive energies of 22 transition metals missed by 0.4 eV per atom on average, and a compound carries its elements' errors in proportion.", "The states at the Fermi level are averaged over about 0.1 eV.", "The formation energy is relative to fcc Sr (ferromagnetic in r²SCAN, unlike the real metal; the moments lower that metal by about 8 meV per Sr atom), fcc Rh, fcc Ir and black P (measured enthalpies usually start from red P or else from white P, which lies higher).", "Our list of phases has no other structure of this formula, so none was compared."], "structure": {"cell": {"a": 3.928, "c": 12.031}, "sites": [["Sr", "2a", 0, 0, 0], ["Rh", "2c", 0, 0.5, 0.25], ["Ir", "2d", 0, 0.5, 0.75], ["P", "4e", 0, 0, 0.3576]], "relaxed_in": "r²SCAN", "before_relaxation": {"source": "a calculated one from the Alexandria database", "space_group": "I-4m2", "cell": {"a": 3.959, "c": 11.971}, "sites": [["Sr", "2a", 0, 0, 0], ["Rh", "2c", 0, 0.5, 0.25], ["Ir", "2d", 0, 0.5, 0.75], ["P", "4e", 0, 0, 0.3595]]}}, "values": {"formation_energy_eV_per_atom": -1.0, "energy_above_hull_meV_per_atom": 71, "cohesive_energy_eV_per_atom": 5.23, "band_gap_eV": 0.0, "states_at_fermi_level_per_eV_per_atom": 0.39, "unenhanced_sommerfeld_coefficient_mJ_per_K2_per_mol_of_atoms": 0.92, "density_g_per_cm3": 7.95, "volume_Å3_per_atom": 18.57, "magnetic_order": "none", "formation_energy_with_spin_orbit_eV_per_atom": -0.99, "band_gap_with_spin_orbit_eV": 0.0, "states_at_fermi_level_with_spin_orbit_per_eV_per_atom": 0.41, "dimensions_of_bonding": 3, "is_polar": false, "nearest_neighbours_Å": {"Ir–P": 2.35, "Rh–P": 2.35, "Sr–P": 3.26}, "neighbours": {"Sr": "8 P at 3.26 Å [SrP₈ cube]", "Rh": "4 P at 2.35 Å and 4 Ir at 2.78 Å [RhP₄ tetrahedron]", "Ir": "4 P at 2.35 Å and 4 Rh at 2.78 Å [IrP₄ tetrahedron]", "P": "2 Rh at 2.35 Å, 2 Ir at 2.35 Å and 4 Sr at 3.26 Å"}, "shortest_distances_of_other_pairs_Å": {"Sr–Rh": 3.59, "Sr–Ir": 3.59, "Sr–Sr": 3.93, "Rh–Rh": 3.93, "Ir–Ir": 3.93}, "lowest_mixture_of_other_formulas": [{"formula": "SrIr2P2", "space_group": "P3_221", "share_of_atoms": 0.5, "formation_energy_eV_per_atom": -1.037, "structure_is_from": "the Materials Project"}, {"formula": "SrRh2P2", "space_group": "P3_221", "share_of_atoms": 0.5, "formation_energy_eV_per_atom": -1.105, "structure_is_by_analogy": true}], "energy_above_that_mixture_meV_per_atom": 71}, "notes_on_the_results": {"notes": ["Through its 8 P, Sr shares faces with 4 Sr, edges with 4 Sr, 4 Rh and 4 Ir, and corners with 8 Rh and 8 Ir. Through its 4 P, Rh shares edges with 4 Sr and 4 Ir, and corners with 8 Sr and 4 Rh (Rh–P–Rh 113°). Through its 4 P, Ir shares edges with 4 Sr and 4 Rh, and corners with 8 Sr and 4 Ir (Ir–P–Ir 113°).", "No lower state came from starting with parallel or opposed spins."]}, "run_times": {"relaxation_and_ground_state": ["The learned potential PET-MAD, first guess at the structure, which DFT may not use (5 atoms): 9 s on 4 vCPUs (Intel Xeon).", "r²SCAN single point, 10 runs: from 6 s (5 atoms, 392 k-points, light settings) to 28 s (10 atoms, 200 k-points, spin-polarised, light settings) on 4 vCPUs, summing to 1.9 min.", "r²SCAN single point (10 atoms, 288 k-points, spin-polarised, light settings): 12 s on 16 vCPUs (Intel Xeon).", "r²SCAN relaxation (5 atoms, 400 k-points, 5 steps): 10 s on 4 vCPUs (AMD EPYC).", "r²SCAN single point with band energies (5 atoms, 512 k-points, bands at 210 k-points): 16 s on 4 vCPUs (Intel Xeon).", "r²SCAN single point with density of states (5 atoms, 243 k-points, 1,944-point k-mesh for the density of states): 10 s on 4 vCPUs (Intel Xeon).", "r²SCAN+SOC single point with density of states (5 atoms, 243 k-points, 1,944-point k-mesh for the density of states): 15 s on 16 vCPUs (Intel Xeon).", "Together these used 18 vCPU-minutes."]}}